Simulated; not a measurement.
{"formula": "Ni5Te4", "space_group": "I4/m", "property": "plasma frequency and Fermi velocity", "method": {"name": "r²SCAN", "program": "The DFT code and BoltzTraP2 26.3.1", "known_error": "In our tests on 28 metals, its plasma frequencies missed the measured ones by 13% in the median and were mostly too high, most of all in the magnets Fe and FeSn, at 1.7 and 2.6 times the measured."}, "notes": ["BoltzTraP2 interpolated the bands from 352 irreducible k-points. The sums over the Fermi surface are at 300 K, without spin–orbit coupling. The plasma frequency is Drude's, unscreened. All electrons are taken to have one mean free path λ, which isn't calculated. Correlations that make electrons heavier are left out.", "These are the figures of the magnetic order that is given, and can change much with that order."], "caution": "The crystal's structure or ground state is in some doubt; see the notes after the results.", "values": {"plasma_frequency_eV": 3.5, "rms_fermi_velocity_1e5_m_per_s": 3.5, "resistivity_times_mean_free_path_1e-16_ohm_m2": 15.1, "lowest_plasma_frequency_eV": 3.04, "highest_plasma_frequency_eV": 4.27, "resistivity_times_mean_free_path_along_best_axis_1e-16_ohm_m2": 10.5, "resistivity_times_mean_free_path_along_worst_axis_1e-16_ohm_m2": 19.4}, "structure": {"cell": {"a": 9.257, "c": 3.822}, "sites": [["Ni", "2a", 0, 0, 0], ["Ni", "8h", 0.3237, 0.406, 0], ["Te", "8h", 0.0813, 0.2657, 0]], "relaxed_in": "r²SCAN", "starting_structure": "a calculated one from the Open Quantum Materials Database"}, "ground_state": {"method": "r²SCAN", "program": "dft", "energy_above_hull_meV_per_atom": 57, "magnetic_order": "antiferromagnetic", "kind_of_order_is_decided_in_this_method": false}, "notes_on_the_results": {"notes": ["The plasma frequency is 3.04 eV in the ab plane and 4.27 along c, with a root mean square of 3.50. On their own k-mesh, these sums have 0.70 states per eV and atom at the Fermi level.", "The resistivity times λ is 19.4 × 10⁻¹⁶ Ω m² in the ab plane and 10.5 along c, with a harmonic mean of 15.1.", "The remaining notes are on the crystal's structure and ground state.", "Another structure of this formula, one from our own calculations in space group Immm, lies 47 meV per atom below the crystal.", "The magnetic order is undecided, since the lowest states are too close to rank with confidence. DFT often gives a metal weak moments that the real one lacks, so this one's may not be real."]}, "run_times": {"this_property": ["r²SCAN single point with band energies, 3 runs (9 atoms, 648 k-points, spin-polarised): from 23 s (bands at 182 k-points) to 51 s (bands at 320 k-points) on 16 vCPUs (AMD EPYC), summing to 1.8 min.", "BoltzTraP2, band interpolation and Boltzmann transport, 2 runs (9 atoms, 12 bands): 4 s (182 irreducible k-points) and 5 s (352 irreducible k-points) on 4 vCPUs (AMD EPYC).", "Together these used 30 vCPU-minutes."]}}